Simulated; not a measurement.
{"property": "adsorption energy", "adsorbate": "C4F8", "adsorbate_name": "octafluorocyclobutane", "adsorbate_formula": "C4F8", "surface": "a free monolayer of h-BN", "series": ["Adsorption of the fluorocarbons on a free monolayer of h-BN, changing the carbon frame", "Adsorption of C4F8 on layered materials, changing the material"], "definition": "The energy of the slab with one adsorbate, less those of the relaxed clean slab and the free adsorbate, so that a negative one means binding. It has no zero-point, thermal or spin–orbit term.", "method": "Plane-wave PAW DFT, with a dipole correction and Gaussian smearing of 0.01 eV, extrapolated to none. r²SCAN+rVV10 relaxed the slabs at a cutoff of 570 eV with the Γ point. rev-vdW-DF2, RPBE-D3, HSE06-D3 and ωB97M-V are self-consistent single points on those structures, at 510 eV (570 for ωB97M-V). D3 is the dftd3 library's, with zero damping for RPBE and Becke–Johnson damping for HSE06. The free adsorbate is in a box, at Γ, relaxed from a conformer that the learned potential OrbMol chose. The DFT code's cutoffs are the middle of a smooth edge, and its single points have its search for lower electronic states. The slab's runs have no spin, and that with the adsorbate was tested for a magnetic state.", "slab": "The sheet has the bulk crystal's lattice, and one atom is held so that it can't drift. Its cell has 25 B and 25 N, and one adsorbate on one side, which is 0.74 per nm².", "search": "The learned potential PET-MAD with D3 and another learned potential proposed poses from 240 starts and 48 further moves. DFT took a few steps in 10 trials, and went on to relax 4. The search was for the whole molecule, and didn't look for its reactions, whose products may lie much lower. Starts were put in contact, so a barrier may lie between the gas and a structure here.", "known_errors": "Against 9 measured energies of hydrocarbons, N₂ and CO on graphite or graphene, r²SCAN+rVV10 passed our check. It missed them by 0.01 eV on average (3% of their mean), and changes between like cases by 0.02 eV (7%). The other methods' errors in the energies were 6% in rev-vdW-DF2 and 6% in RPBE-D3. None of those adsorbates had F, so this case counts as unchecked. In 76 adsorptions of molecules on silicon and, less often, its oxide and nitride, mostly weak ones, the mean differences from our values corrected to CCSD(T) were 8% (0.05 eV) for r²SCAN+rVV10, 10% for rev-vdW-DF2, 12% for ωB97M-V, 15% for RPBE-D3 and 17% for HSE06-D3. In 70 random cases, two searches that were at least as thorough as this one differed by over 0.05 eV in five (by up to 1.2 eV, or about 50%), and in a sixth only one of them found a minimum with the molecule whole. So a lower structure is missed in a few per cent or more. In 25 cases, 1.3 to 2 times the area moved the energy by 0.02 eV on average (1%), and 0.19 at most. In 27 cases on nine crystalline faces, a slab half as thick again moved it by 0.01 eV on average (1%) and 0.08 at most, but on rutile TiO₂(110) the thickness moved it by up to 0.3 eV (12%).", "adsorption_energy_eV": {"r²SCAN+rVV10": -0.33, "rev-vdW-DF2": -0.27, "RPBE-D3": -0.19, "HSE06-D3": -0.24, "ωB97M-V": -0.35}, "agreement": "The 5 functionals agree on the sign. They span 0.16 eV, or 48% of r²SCAN+rVV10's value.", "in_r²SCAN+rVV10": {"geometry": {"about": "A bond here is a distance within 0.4 Å of the sum of two covalent radii, or 0.3 Å with H.", "binding": "No atom of it is within bonding distance of the surface, and it has no ordinary hydrogen bond.", "pair_that_comes_nearest_to_a_bond_ang": {"adsorbate F to surface B": 3.0}, "height_of_its_lowest_F_over_the_outermost_B_and_N_ang": 2.94, "largest_move_in_the_slab_but_for_H_ang": {"N": 0.02}, "shortest_distance_to_its_periodic_images_ang": 8.89}, "parts_of_the_energy_eV": {"straining_the_slab": 0.0, "straining_the_adsorbate": 0.01, "joining_the_two_in_those_shapes": -0.34}, "rVV10's_term_within_the_whole_eV": -0.25, "bader_charges_e": {"net_on_the_adsorbate's_atoms": -0.03}, "dipole_of_the_free_adsorbate_debye": 0.0, "shift_of_the_vacuum_level_on_adsorption_eV": -0.04, "structure": {"about": "In Å, from the slab's nearest atom, with z along the outward normal.", "cell_ang": [[12.503, 0.0, 0.0], [-6.251, 10.828, 0.0], [0.0, 0.0, 21.0]], "adsorbate": ["F 1.31 2.13 3.01", "C 1.53 1.38 4.09", "F 1.33 2.10 5.20", "C 2.91 0.62 4.07", "F 3.63 0.84 2.97", "F 3.65 0.82 5.16", "C 2.14 -0.76 4.07", "F 2.36 -1.50 5.16", "F 2.35 -1.49 2.97", "C 0.77 0.00 4.08", "F 0.02 -0.20 2.99", "F 0.04 -0.22 5.18"], "nearest_atoms_of_the_slab": ["B 0.00 0.00 0.00", "B 1.25 2.17 0.00", "B 1.25 -2.17 0.02", "N 2.50 1.44 0.00", "B 3.75 2.17 0.02", "N 1.25 -0.72 0.00", "N 2.50 -2.89 0.02", "N -1.25 -0.72 0.01", "B 2.50 0.00 0.00", "N 5.00 1.44 0.03", "B 3.75 -2.17 0.02", "N 1.25 3.61 0.02", "N 3.75 -0.72 0.01", "B 5.00 0.00 0.02", "N 0.00 1.44 0.00", "B -1.25 -2.17 0.03", "B 2.50 4.33 0.03", "B -2.50 0.00 0.03"]}}, "orbital_levels_from_the_vacuum_eV": {"about": "A thin slab's edges differ from a thick crystal's, and may be those of either face. An empty level within 1.2 eV of the vacuum is left out.", "r²SCAN+rVV10": {"clean_slab_over_the_whole_zone": {"highest_filled": -6.03}, "free_adsorbate": {"highest_filled": -8.22, "lowest_empty": -1.9}, "clean_slab_on_the_mesh": {"highest_filled": -6.44}, "with_the_adsorbate_on_the_mesh": {"highest_filled": -6.4, "lowest_empty": -2.13, "shares_of_those_on_the_adsorbate": [0.0, 0.98]}}, "HSE06": {"clean_slab_over_the_whole_zone": {"highest_filled": -6.57}, "free_adsorbate": {"highest_filled": -9.23, "lowest_empty": -1.52}, "clean_slab_on_the_mesh": {"highest_filled": -7.0}, "with_the_adsorbate_on_the_mesh": {"highest_filled": -6.98, "lowest_empty": -1.7, "shares_of_those_on_the_adsorbate": [0.0, 0.97]}}}, "runs_below": "They are those on the slab with its adsorbate, and any that ran out of memory. The references' had like inputs, and are left out with their warnings. The first steps were stopped after six on purpose, which the DFT code can call a failure.", "run_times": ["relaxations with a learned potential, and not DFT (62 atoms): 30 s on one shared H100.", "search for poses with the learned potential PET-MAD-S 1.6.0 and D3 (62 atoms): 1,015 s on 16 vCPUs (AMD EPYC).", "r²SCAN+rVV10 first steps from several poses in the DFT code, 3 runs (62 atoms): 104 to 123 s each on 8 vCPUs (AMD EPYC, Intel Xeon).", "r²SCAN+rVV10 relaxation, 3 runs (62 atoms): 19 to 216 s each on 8 vCPUs (AMD EPYC, Intel Xeon).", "r²SCAN+rVV10 single point, 2 runs (62 atoms): 142 to 154 s each on 8 vCPUs (AMD EPYC, Intel Xeon).", "rev-vdW-DF2 and RPBE single points (62 atoms): 122 s on 8 vCPUs (Intel Xeon).", "HSE06 single point (62 atoms): 99 s on 8 vCPUs (AMD EPYC).", "ωB97M-V single point (62 atoms): 477 s on 8 vCPUs (AMD EPYC)."]}